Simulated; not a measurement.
{"formula": "Tb3Fe5O12", "space_group": "Ia-3d", "property": "relaxed structure and ground state", "method": {"name": "r²SCAN+U (U = 2.5 eV on Fe)", "program": "our DFT code", "in_general": "The crystal is relaxed with density functional theory in our DFT code, a plane-wave PAW code, using r²SCAN+U, with spin. That is r²SCAN, a meta-GGA functional, with Dudarev's U of 1.4 eV on Ti, 1 eV on V, 1 eV on Cr, 1.7 eV on Mn, 2.5 eV on Fe, 2.3 eV on Co, 2.4 eV on Ni, 2.7 eV on Mo and 3 eV on W. DFT starts from a learned potential's guess (PET-MAD or PET-OMat) where that lies near the starting structure, and from the starting structure too where the guess goes far. A few collinear magnetic orders are tried wherever a moment survives, and the relaxation keeps the starting symmetry unless such an order, or an order of the orbitals, lowers it. All this is at 0 K, for perfectly ordered crystals, without zero-point energy, spin–orbit coupling or long-range dispersion forces. Each U acts on the metal's d orbitals, made orthogonal to its neighbours' orbitals. Shinagawa et al. fitted the values to oxides' enthalpies and cathodes' voltages (2026, arXiv:2611.35542), and we refitted V's and Fe's to measured enthalpies, since theirs act on other orbitals and are too strong on these. With a U the d electrons can settle in several states, so our DFT code searches for the lowest within the cell. Where its orbitals have less symmetry than the crystal, the atoms are free to follow. Bonding puts some charge into orbitals that are formally empty, most often under 0.4 of an electron for each orbital and spin, but up to about 0.75 in those that point at the anions around trivalent or tetravalent Mn or Ni. So a d shell's printed occupations add up to more than its ion's count, by about 0.3 for a divalent ion in an oxide, 1 for a trivalent one, 2 for a tetravalent one, and 2 to 4.5 where it is formally empty.", "caveats": ["Holding 4f in the core leaves false steps in formation energy. Beyond La's own error against measurement, our sesquioxides in plain r²SCAN are bound too weakly by 0.4 eV for each Pr, 0.25 for Nd and 0.1 for Sm, and too strongly by up to 0.1 for Tb to Er and 0.2 for Tm.", "The steps are smaller in alloys. The energy above competing phases mostly cancels these steps. A frozen 4f shell overstates the lanthanides' contraction. In our r²SCAN tests against measured cells, insulators' volumes were typically 2% too large with Pr or Nd and 1 to 2% too small with Dy to Tm, against 0.5% too large with Y, La or Lu.", "The reference energies of O₂, F₂, Cl₂ and each metal with a U, and most values of U, were fitted to measured formation enthalpies, which may have included this crystal's.", "Iron's U was chosen here to suit measured enthalpies, one measured voltage and the measured band gap of Fe₂O₃.", "Our PAW files hold the 4f electrons of Tb in the core, as those of a trivalent ion, so its 4f moments and levels are left out unless a method treats that shell by name."]}, "notes": ["Tb is calculated as trivalent, with its 4f electrons held in the core, so their moment and levels are left out. Its PAW file is pslibrary's, regenerated by Quantum ESPRESSO 7.5's atomic code with an added f projector that was set by agreement with VASP.", "Holding 4f in the core leaves false steps in formation energy. Beyond La's own error against measurement, our sesquioxides in plain r²SCAN are bound too weakly by 0.4 eV for each Pr, 0.25 for Nd and 0.1 for Sm, and too strongly by up to 0.1 for Tb to Er and 0.2 for Tm. Gd's and Lu's, with 4f in the valence, are 0.15 and 0.2 too weak on that scale. The steps are smaller in alloys. The energy above competing phases mostly cancels these steps. A frozen 4f shell overstates the lanthanides' contraction. In our r²SCAN tests against measured cells, insulators' volumes were typically 2% too large with Pr or Nd and 1 to 2% too small with Dy to Tm, against 0.5% too large with Y, La or Lu."], "structure": {"cell": {"a": 12.414}, "sites": [["Tb", "24c", 0.125, 0, 0.25], ["Fe", "16a", 0, 0, 0], ["Fe", "24d", 0.375, 0, 0.25], ["O", "96h", 0.0272, 0.0567, 0.6505]], "relaxed_in": "r²SCAN+U (U = 2.5 eV on Fe)", "starting_structure": "a measured one from the Crystallography Open Database", "before_relaxation": {"space_group": "Ia-3d", "cell": {"a": 12.435}, "sites": [["Tb", "24c", 0.125, 0, 0.25], ["Fe", "16a", 0, 0, 0], ["Fe", "24d", 0.375, 0, 0.25], ["O", "96h", 0.0271, 0.0562, 0.6495]]}}, "values": {"volume_Å3_per_atom": 11.96, "density_g_per_cm3": 6.58, "band_gap_eV": 2.2, "least_direct_gap_eV": 2.32, "magnetic_order_without_4f_moments": "ferrimagnetic", "net_spin_moment_without_4f_moments_μB_per_formula_unit": 5.0, "largest_atomic_spin_moment_without_4f_moments_μB": 3.98}, "measured": ["Measured at an unlisted temperature: a = 12.435 Å (Izvestiya Akademii Nauk SSSR, Neorganicheskie Materialy 9, 809, 1973; COD 1525935). The relaxed volume is 0.5% smaller. In the measured cell, the relaxed fractional coordinates put every atom within 0.02 Å of its measured place."], "notes_on_the_results": {"notes": ["Relaxed Tb₃Fe₅O₁₂: space group Ia-3d, 80 atoms in the primitive cell, 11.96 Å³ per atom, 6.58 g/cm³", "Neighbours: Tb has 8 O (4 at 2.36 and 4 at 2.44 Å). Fe1 has 6 O at 2.02 Å [FeO₆ octahedron, angles 84 to 96°]. Fe2 has 4 O at 1.87 Å [FeO₄ tetrahedron, angles 99 to 115°]. O has 2 Fe at 1.87 and 2.02 Å (126° apart) and 2 Tb at 2.36 and 2.44 Å. The shortest Tb–Fe distance is 3.10 Å, Fe–Fe 3.47 Å and Tb–Tb 3.80 Å.", "Formation energy: −2.595 eV per atom, from hcp Tb (space group P6_3/mmc), Fe's fitted energy and O₂'s fitted energy.", "Magnetism: ferrimagnetic, with a net moment of 5.00 μB per formula unit (μ₀M = 0.244 T). Spins are opposed in all of the Fe1–Fe2 pairs at 3.47 Å and in none of the Fe2–Fe2 pairs at 3.80 Å. The moments within atomic spheres, whose radii are about 0.4 of each atom's shortest bond and so grow with it, are Fe1 −3.98, Fe2 3.71, O 0.07 μB. Tb's 4f moment is left out, since its 4f electrons are held in the core.", "This is the lowest state found from 79 collinear starts. On the structure relaxed from parallel spins, rougher runs with fewer k-points give the states these energies in meV per Fe, by the share of pairs that are opposed: this order (all of Fe1–Fe2 at 3.48 Å, none of Fe2–Fe2 at 3.81 Å and none of Fe1–Fe1 at 5.39 Å), −185; 5/6 of Fe1–Fe2 at 3.48 Å, 1/4 of Fe2–Fe2 at 3.81 Å and 1/4 of Fe1–Fe1 at 5.39 Å, −161; 3/4 of Fe1–Fe2 at 3.48 Å, half of Fe2–Fe2 at 3.81 Å and 5/8 of Fe1–Fe1 at 5.39 Å, −151; parallel, 0. With each relaxed and with the full k-points, this state lies 191 meV per Fe below parallel spins. The list leaves out further states, from −149 up.", "Occupations of the d shells' natural orbitals, out of 1 for each spin, with U = 2.5 eV on Fe: Fe1, majority 1.00 × 3, 0.99 × 2 and minority 0.27 × 2, 0.09 × 3; Fe2, majority 1.00, 0.99 × 4 and minority 0.23 × 2, 0.19, 0.14, 0.12.", "Band gap (r²SCAN+U): 2.20 eV, from the top of the valence bands at Γ in the majority spin to the bottom of the conduction bands at Γ in the other. The least direct gap within one spin is 2.32 eV, at Γ."]}, "run_times": {"this_calculation": ["The learned potential PET-OMat, first guess at the structure, which DFT may not use (80 atoms): 15 s on 4 vCPUs (AMD EPYC).", "Our DFT code, r²SCAN+U single point, 82 runs (spin-polarised): from 12 s to 2.4 min (both of those: 80 atoms, 2×2×2 k-mesh, light settings) on 16 vCPUs, summing to 47 min.", "Our DFT code, r²SCAN+U single point (80 atoms, 2×2×2 k-mesh, light settings): 40 s on 4 vCPUs (Intel Xeon).", "Our DFT code, r²SCAN+U relaxation, 2 runs (80 atoms, 3×3×3 k-mesh, spin-polarised): 52 s (6 steps) and 56 s (5 steps) on 16 vCPUs (AMD EPYC).", "Our DFT code, r²SCAN+U single point with band energies, 3 runs (80 atoms, 4×4×4 k-mesh, spin-polarised): from 49 s to 86 s (both of those: bands at 8 k-points) on 16 vCPUs, summing to 3.1 min.", "Together these used 14 vCPU-hours."]}}